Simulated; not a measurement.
{"formula": "CaAu6Zn6", "space_group": "Immm", "property": "Bader charges", "method": {"name": "r²SCAN, with Bader's analysis of the density", "program": "our DFT code", "known_error": "In our tests on over 100 crystals, our DFT code's and VASP's mean charges of an element differed by 0.01 e in the median, and by about 0.3 e at most, in perchlorates, where our DFT code's match a calculation with all the electrons."}, "notes": ["Sites are numbered by element in the order of the structure's list, and are given only where an element's atoms differ by 0.05 e or more.", "A Bader charge is not an oxidation state: in a salt it's usually smaller, and in an alloy it also counts how the atoms share the space.", "Our own script averages the atoms' charges, and gives any maximum of the density on a bond between two like atoms of a non-metal or metalloid to those atoms.", "Electrons between the atoms, as in an electride, count as an atom's unless the density has a maximum there.", "The values leave out spin–orbit coupling."], "caution": "The crystal's structure or ground state is in some doubt; see the notes after the results.", "values": {"mean_charges_e": {"Ca": 1.45, "Au": -0.65, "Zn": 0.4}, "charges_of_unlike_sites_e": {"Au1": -0.62, "Au2": -0.57, "Au3": -0.75}, "mean_basin_volumes_Å3": {"Ca": 12.7, "Au": 21.8, "Zn": 12.2}}, "structure": {"cell": {"a": 5.191, "b": 8.985, "c": 9.297}, "sites": [["Ca", "2a", 0, 0, 0], ["Au", "4g", 0, 0.3366, 0], ["Au", "4i", 0, 0, 0.3429], ["Au", "4j", 0.5, 0, 0.1801], ["Zn", "4h", 0, 0.2622, 0.5], ["Zn", "8k", 0.25, 0.25, 0.25]], "relaxed_in": "r²SCAN", "starting_structure": "a calculated one from the Alexandria database"}, "ground_state": {"method": "r²SCAN", "program": "our DFT code", "energy_above_hull_meV_per_atom": 0, "magnetic_order": "none"}, "notes_on_the_results": {"notes": ["The remaining notes are on the crystal's structure and ground state.", "Learned potentials relaxed some other structures of this formula and put them higher, and DFT didn't calculate them, so one may still be lower."]}, "run_times": {"this_property": ["Our DFT code, r²SCAN single point with Bader charges (13 atoms, 500 k-points): 18 s on 16 vCPUs (AMD EPYC)."]}}